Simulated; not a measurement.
{"formula": "Ti2Pt9Zn", "space_group": "P4/mmm", "property": "Bader charges", "method": {"name": "r²SCAN, with Bader's analysis of the density", "program": "our DFT code", "known_error": "In our tests on over 100 crystals, our DFT code's and VASP's mean charges of an element differed by 0.01 e in the median, and by about 0.3 e at most, in perchlorates, where our DFT code's match a calculation with all the electrons."}, "notes": ["Sites are numbered by element in the order of the structure's list, and are given only where an element's atoms differ by 0.05 e or more.", "A Bader charge is not an oxidation state: in a salt it's usually smaller, and in an alloy it also counts how the atoms share the space.", "Our own script averages the atoms' charges, and gives any maximum of the density on a bond between two like atoms of a non-metal or metalloid to those atoms.", "Electrons between the atoms, as in an electride, count as an atom's unless the density has a maximum there.", "The values leave out spin–orbit coupling."], "values": {"mean_charges_e": {"Ti": 1.7, "Pt": -0.46, "Zn": 0.76}, "charges_of_unlike_sites_e": {"Pt1": -0.32, "Pt2": -0.53, "Pt3": -0.53, "Pt4": -0.43}, "mean_basin_volumes_Å3": {"Ti": 8.7, "Pt": 16.9, "Zn": 10.1}}, "structure": {"cell": {"a": 3.914, "c": 11.699}, "sites": [["Ti", "2g", 0, 0, 0.3272], ["Pt", "1c", 0.5, 0.5, 0], ["Pt", "2e", 0, 0.5, 0.5], ["Pt", "2h", 0.5, 0.5, 0.3342], ["Pt", "4i", 0, 0.5, 0.169], ["Zn", "1a", 0, 0, 0]], "relaxed_in": "r²SCAN", "starting_structure": "a calculated one from the Alexandria database"}, "ground_state": {"method": "r²SCAN", "program": "our DFT code", "energy_above_hull_meV_per_atom": 0, "magnetic_order": "none"}, "run_times": {"this_property": ["Our DFT code, r²SCAN single point with Bader charges (12 atoms, 486 k-points): 35 s on 4 vCPUs (AMD EPYC)."]}}